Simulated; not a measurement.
{"formula": "Cu3TaSe3S", "space_group": "R3m", "property": "piezoelectric response", "method": {"name": "r²SCAN, from the Berry phases and stresses of strained cells, the Born charges and the vibrations at Γ, at 0 K", "program": "dft", "known_error": "In our tests of r²SCAN on three crystals like wurtzite, d₃₃ was 2 to 20% from the measured one, and a soft crystal's coefficients, or those whose electrons' and atoms' parts largely cancel, can be much further off."}, "notes": ["The coefficients are the independent ones of one domain, in Voigt's notation, with x along a and y in the plane of a and b. e is for a held strain, and d for a free crystal. Both change sign in the inverted crystal.", "The values leave out spin–orbit coupling.", "The remaining notes are on the crystal's structure and ground state.", "r²SCAN puts Cu's and Ag's filled d levels too high, so such a compound's gap is typically 0.6 to 1.1 eV too narrow, and can close."], "values": {"largest_longitudinal_e_C_per_m2": 0.16, "largest_longitudinal_d_pC_per_N": 3.8, "largest_shear_d_pC_per_N": 5.8, "size_of_hydrostatic_d_pC_per_N": 0.6, "largest_longitudinal_g_mV_m_per_N": 63.7, "largest_thickness_coupling_k2_percent": 0.7, "largest_shear_thickness_coupling_k2_percent": 1.2, "largest_clamped_film_e31f_C_per_m2": 0.14, "largest_harvesting_figure_GPa": 0.34, "e_C_per_m2": {"e15": 0.06, "e22": 0.08, "e31": 0.06, "e33": -0.16}, "d_pC_per_N": {"d15": 3.1, "d22": 1.9, "d31": 1.6, "d33": -3.8}, "elastic_constants_GPa": {"C11": 74.1, "C12": 22.3, "C13": 24.6, "C33": 63.0, "C44": 28.7, "C14": 6.6}}, "structure": {"cell": {"a": 7.89, "c": 9.894}, "sites": [["Cu", "9b", 0.1637, 0.8363, 0], ["Ta", "3a", 0, 0, 0.1703], ["Se", "9b", 0.1689, 0.8311, 0.25], ["S", "3a", 0, 0, 0.9368]], "relaxed_in": "r²SCAN", "starting_structure": "a calculated one from the Materials Project"}, "ground_state": {"method": "r²SCAN", "program": "dft", "energy_above_hull_meV_per_atom": 0, "magnetic_order": "none"}, "notes_on_the_results": {"notes": ["The longitudinal e is largest in size along c, at −0.16 C/m². Of that, +0.04 comes from the electrons with the atoms held, and −0.20 from the atoms' shifts, to which the vibration at 404 cm⁻¹ (86% S and 13% Ta, by kinetic energy) gives −0.35.", "A plate's most nearly longitudinal thickness vibration has a coupling k² of up to 0.7%, with the plate's normal along c. Along it, the static permittivity with the cell held is 6.6, and the stiffness against stretching is 63 GPa. A shear thickness vibration's k² is up to 1.2%, with the normal along (x, y, z) = (0.00, 0.55, 0.83). Its motion is along (x, y, z) = (0.00, 0.82, −0.57), with an e of 0.12 C/m² in size and a stiffness at zero field of 20.6 GPa. The static permittivity along that normal is 6.7.", "In a film that its substrate holds in the plane, the transverse coefficient e₃₁,f, which is the charge on its faces for a stretch in the plane, is up to 0.14 C/m² in size, with the film's normal along (x, y, z) = (0.32, 0.80, 0.51). With that normal, e₃₁,f is −0.14 C/m² for a stretch along (x, y, z) = (−0.42, −0.36, 0.83), against −0.02 for one across that. Of the −0.14, +0.06 comes from the electrons with the atoms held, and −0.20 from the atoms' shifts, to which the vibration at 284 cm⁻¹ (54% Se and 35% Ta, by kinetic energy) gives −0.13. The harvesting figure e₃₁,f²/ε is up to 0.34 GPa, with the normal along (x, y, z) = (0.32, 0.80, 0.51), where the film's relative permittivity is 6.7.", "In size, the largest longitudinal d is 3.8 pC/N, along c. The largest voltage coefficient g of a plate with electrodes on its faces, which is d over the free crystal's permittivity, both along its normal, is 63.7 mV m/N, along c. The largest shear coefficient of any cut is 5.8 pC/N in size, with the field along (x, y, z) = (0.00, 0.57, 0.82), and the shear in a plane that contains the field. The hydrostatic coefficient, which is the polarisation that an equal pressure on all sides gives, is 0.6 pC/N in size. For a field along the polar axis, in whichever sense gives the larger result, the least of the three principal strain coefficients is −1.6 pC/N."]}, "run_times": {"this_property": ["r²SCAN DFPT Γ-point phonons, permittivity and Born charges with their ground state (8 atoms, 108 k-points, further k-points of its own for the field's response): 30 s on 16 vCPUs (AMD EPYC).", "r²SCAN single point with Berry-phase polarisation, 5 runs (8 atoms, 5×5×5 k-mesh): 11 to 26 s each on 4 vCPUs (AMD EPYC), summing to 97 s.", "Together these used 14 vCPU-minutes."]}}